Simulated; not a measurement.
{"formula": "Sr2InIrO6", "space_group": "C2/m", "property": "infrared spectrum", "method": {"name": "PBEsol+U (U = 2.5 eV on Ir), from the harmonic vibrations at Γ and the Born charges", "program": "dft", "known_error": "In our tests of r²SCAN on 200 measured infrared and Raman lines of 41 crystals, half of the frequencies were within 1.6% and nine in ten within 7%, soft ones worst, but no intensity was compared with a measurement; none of those tests was on a magnet or was in PBEsol+U."}, "notes": ["By symmetry, the optical modes are 7Ag + 5Bg, seen in Raman spectra alone; and 6Au + 9Bu, seen in infrared spectra alone.", "Only a few kinds of bond are examined in naming a mode's motion, so it may also stretch others.", "The magnetic order has less symmetry than the atoms, and the modes are averaged over its domains, so any splitting that it causes is left out.", "The lines are at their harmonic, transverse frequencies. Stability away from Γ wasn't calculated. Intensities are areas, averaged over directions and for a mole of the formula as it's written. A relative one has the largest as 100, and is null where symmetry forbids the line. Brackets give the direction of the field that is absorbed. Only the main shares of the kinetic energy are given.", "The values leave out spin–orbit coupling.", "The remaining notes are on the crystal's structure and ground state.", "The magnetic orders were compared without spin–orbit coupling, which is strong on Ir, and can change which is lowest.", "r²SCAN can choose the wrong magnetic order, or give one to a crystal that really has none."], "caution": "Some of these results are doubtful; see the notes after them.", "structure": {"cell": {"a": 9.835, "b": 5.653, "c": 5.772, "beta": 125.06}, "sites": [["Sr", "4i", 0.2481, 0, 0.7414], ["In", "2a", 0, 0, 0], ["Ir", "2d", 0, 0.5, 0.5], ["O", "4i", 0.2595, 0, 0.1804], ["O", "8j", 0.044, 0.2583, 0.3083]], "relaxed_in": "r²SCAN", "starting_structure": "a calculated one, made by putting other elements into a structure from the Materials Project or the Crystallography Open Database and relaxing it with the learned potential PET-OMat"}, "values": {"infrared_active_lines": 15, "strongest_line_cm-1": 587, "its_intensity_km_per_mol": 2095, "total_intensity_km_per_mol": 9497, "highest_polar_longitudinal_frequency_cm-1": 697, "lines": [{"frequency_cm-1": 87, "symmetry": "Bg", "relative_intensity": null, "raman_active": true, "kinetic_energy": "Sr 51%, O 49%"}, {"frequency_cm-1": 109, "symmetry": "Bg", "relative_intensity": null, "raman_active": true, "kinetic_energy": "O 99%"}, {"frequency_cm-1": 111, "symmetry": "Au (∥ b)", "relative_intensity": 13, "raman_active": false, "kinetic_energy": "Sr 61%, O 21%, Ir 15%"}, {"frequency_cm-1": 137, "symmetry": "Ag", "relative_intensity": null, "raman_active": true, "kinetic_energy": "Sr 99%"}, {"frequency_cm-1": 138, "symmetry": "Bu (⊥ b)", "relative_intensity": 7, "raman_active": false, "kinetic_energy": "Sr 69%, Ir 17%"}, {"frequency_cm-1": 154, "symmetry": "Ag", "relative_intensity": null, "raman_active": true, "kinetic_energy": "Sr 97%"}, {"frequency_cm-1": 155, "symmetry": "Bu (⊥ b)", "relative_intensity": 2, "raman_active": false, "kinetic_energy": "Sr 65%, Ir 19%"}, {"frequency_cm-1": 159, "symmetry": "Bg", "relative_intensity": null, "raman_active": true, "kinetic_energy": "O 52%, Sr 48%"}, {"frequency_cm-1": 186, "symmetry": "Au (∥ b)", "relative_intensity": 15, "raman_active": false, "kinetic_energy": "In 63%, O 30%"}, {"frequency_cm-1": 197, "symmetry": "Bu (⊥ b)", "relative_intensity": 21, "raman_active": false, "kinetic_energy": "In 65%, O 20%"}, {"frequency_cm-1": 214, "symmetry": "Bu (⊥ b)", "relative_intensity": 19, "raman_active": false, "kinetic_energy": "In 61%, Ir 26%"}, {"frequency_cm-1": 229, "symmetry": "Au (∥ b)", "relative_intensity": 2, "raman_active": false, "kinetic_energy": "O 74%"}, {"frequency_cm-1": 256, "symmetry": "Ag", "relative_intensity": null, "raman_active": true, "kinetic_energy": "O 97%"}, {"frequency_cm-1": 283, "symmetry": "Au (∥ b)", "relative_intensity": 18, "raman_active": false, "kinetic_energy": "O 88%"}, {"frequency_cm-1": 302, "symmetry": "Bu (⊥ b)", "relative_intensity": 24, "raman_active": false, "kinetic_energy": "O 76%, Ir 19%"}, {"frequency_cm-1": 309, "symmetry": "Au (∥ b)", "relative_intensity": 10, "raman_active": false, "kinetic_energy": "O 77%, Ir 16%"}, {"frequency_cm-1": 323, "symmetry": "Bg", "relative_intensity": null, "raman_active": true, "kinetic_energy": "O 100%"}, {"frequency_cm-1": 338, "symmetry": "Bu (⊥ b)", "relative_intensity": 35, "raman_active": false, "kinetic_energy": "O 76%, Ir 20%"}, {"frequency_cm-1": 343, "symmetry": "Ag", "relative_intensity": null, "raman_active": true, "kinetic_energy": "O 100%"}, {"frequency_cm-1": 379, "symmetry": "Bu (⊥ b)", "relative_intensity": 28, "raman_active": false, "kinetic_energy": "O 89%"}, {"frequency_cm-1": 380, "symmetry": "Ag", "relative_intensity": null, "raman_active": true, "kinetic_energy": "O 99%"}, {"frequency_cm-1": 562, "symmetry": "Bg", "relative_intensity": null, "raman_active": true, "kinetic_energy": "O 100%", "motion": "stretches Ir–O"}, {"frequency_cm-1": 576, "symmetry": "Ag", "relative_intensity": null, "raman_active": true, "kinetic_energy": "O 100%", "motion": "stretches Ir–O"}, {"frequency_cm-1": 577, "symmetry": "Bu (⊥ b)", "relative_intensity": 81, "raman_active": false, "kinetic_energy": "O 94%", "motion": "stretches Ir–O"}, {"frequency_cm-1": 587, "symmetry": "Au (∥ b)", "relative_intensity": 100, "raman_active": false, "kinetic_energy": "O 93%", "motion": "stretches Ir–O"}, {"frequency_cm-1": 623, "symmetry": "Bu (⊥ b)", "relative_intensity": 79, "raman_active": false, "kinetic_energy": "O 94%", "motion": "stretches Ir–O"}, {"frequency_cm-1": 740, "symmetry": "Ag", "relative_intensity": null, "raman_active": true, "kinetic_energy": "O 100%", "motion": "stretches Ir–O"}]}, "ground_state": {"method": "r²SCAN", "program": "dft", "energy_above_hull_meV_per_atom": 11, "magnetic_order": "antiferromagnetic"}, "notes_on_the_results": {"notes": ["In r²SCAN the gap is under 0.3 eV, so the crystal was relaxed again in PBEsol+U, with a U of 2.5 eV on Ir. These results are for that crystal, and the structure that is given is the one from which it began. The new cell is 1.0% smaller, and its gap on the k-mesh is 0.34 eV.", "The second strongest line, at 577 cm⁻¹, is 81% as strong as the strongest, so a small error could make them change places.", "The Born charges, as means over directions and each element's atoms, are 2.53 for Sr, 4.53 for In, 5.14 for Ir and −2.45 for O. A line's dipole needn't follow from the mean Born charges, since their principal values run from −4.19 to −1.49 for O.", "The remaining notes are on the crystal's structure and ground state.", "In its magnetic order, a distortion strains the crystal by up to 0.6% and shifts atoms by up to 0.04 Å, which is averaged out in the structure that is given.", "The ground state's band edges weren't searched for again with spin–orbit coupling, so its gap with that may be too wide.", "Without a U, the gap in r²SCAN of a compound with moments on an open d shell can be several times too narrow.", "By the formula's charges, its Ir has four 5d electrons, and in an octahedron spin–orbit coupling usually leaves such an ion with no moment (J = 0). So the real crystal may well have no moments on Ir, and no order of them. In our tests K₂OsBr₆ and Ba₂YIrO₆ kept their moments even with the coupling, though both are really non-magnetic (Warzanowski et al., doi:10.1103/PhysRevB.108.125120, 2023; and Hammerath et al., arXiv:1707.06027, 2017)."]}, "run_times": {"this_property": ["PBEsol+U single point, 8 runs (40 atoms, spin-polarised): from 8 s (16 k-points) to 57 s (84 k-points) on 16 vCPUs, summing to 3.7 min.", "PBEsol+U search for the lowest filling of the orbitals (40 atoms, 6 k-points, spin-polarised, light settings): 3.6 min on 4 vCPUs (AMD EPYC).", "PBEsol+U relaxation (40 atoms, 45 k-points, spin-polarised, 9 steps): 53 s on 16 vCPUs (AMD EPYC).", "PBEsol+U single point with band energies, 3 runs (40 atoms, 84 k-points, spin-polarised): from 41 s (bands at 30 k-points) to 1.9 min (bands at 171 k-points) on 16 vCPUs (AMD EPYC), summing to 3.5 min.", "PBEsol+U DFPT Γ-point phonons, permittivity and Born charges with their ground state (40 atoms, 84 k-points, further k-points of its own for the field's response, spin-polarised): 91 min on 16 vCPUs (Intel Xeon).", "Together these used 27 vCPU-hours."]}}